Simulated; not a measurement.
{"formula": "InVO4", "space_group": "P2/c", "property": "phonon spectrum", "method": {"name": "harmonic phonons by finite displacements in r²SCAN", "program": "Our DFT code for the forces and phonopy 4.13 for the interpolation, with our own scripts for the force constants and sums", "known_error": "In our tests of r²SCAN, 11 of 136 crystals with a measured structure had an imaginary mode, and in 7 crystals whose lowest mode was at 20i to 73i cm⁻¹, VASP's lay within 9 cm⁻¹ of it."}, "notes": ["The force constants are from frozen waves at 8 distinct wavevectors, on a superlattice that is at least 9 Å across.", "The LO–TO splitting is from Born charges and ε∞ found by perturbation theory in our DFT code with r²SCAN.", "The optical frequencies at Γ are without the shift of the longitudinal modes.", "The zone's boundary is listed only where a wave doubles the cell.", "The dispersion's lines are in the reciprocal axes of the conventional cell, and run from Γ up to the wave that doubles the primitive cell. A point with * is interpolated, which is least sure for the lowest branches, and can make a real mode imaginary. At ζ = 0 the longitudinal modes have their shift for that direction. On a superlattice under 10 Å across, a low mode with * can be off by half or more, as one was in our test of HfVGe.", "A negative frequency is an imaginary one.", "Wavevectors q are in the reciprocal axes of the conventional cell.", "The remaining notes are on the crystal's structure and ground state.", "A real form can lie above another if it is made at high pressure or temperature. DFT can also misrank two forms, as r²SCAN puts rutile above anatase, and hcp Co above bcc.", "The gap in r²SCAN is typically 20 to 30% too narrow, by our tests."], "caution": "Some of these results are doubtful; see the notes after them.", "structure": {"cell": {"a": 4.737, "b": 5.632, "c": 4.942, "beta": 92.15}, "sites": [["In", "2e", 0, 0.2005, 0.25], ["V", "2f", 0.5, 0.6809, 0.25], ["O", "4g", 0.2515, 0.1235, 0.611], ["O", "4g", 0.2897, 0.4032, 0.0441]], "relaxed_in": "r²SCAN", "starting_structure": "a calculated one from the Materials Project"}, "values": {"has_imaginary_modes": true, "most_imaginary_frequency_cm-1": -40, "most_imaginary_at": "q = (0, 1/2, 0)", "highest_frequency_cm-1": 876, "optical_frequencies_at_gamma_cm-1": [93, 97, 122, 142, 168, 181, 204, 213, 242, 279, 299, 301, 302, 310, 348, 366, 376, 381, 424, 426, 451, 480, 491, 509, 522, 525, 589, 658, 670, 695, 717, 756, 827], "highest_longitudinal_frequency_at_gamma_cm-1": 863, "frequencies_at_zone_boundary_cm-1": {"q = (0, 1/2, 0)": [-40, 74, 101, 117, 125, 138, 148, 164, 180, 214, 225, 231, 282, 292, 293, 298, 334, 357, 376, 377, 410, 417, 440, 456, 461, 474, 529, 532, 548, 645, 669, 680, 700, 709, 816, 835], "q = (1/2, 1/2, 0)": [55, 117, 121, 130, 151, 152, 176, 177, 204, 220, 223, 241, 258, 261, 271, 287, 335, 341, 346, 388, 397, 407, 436, 449, 476, 488, 520, 533, 566, 597, 683, 687, 702, 751, 816, 818], "q = (1/2, 0, 0)": [71, 91, 106, 124, 144, 180, 180, 183, 190, 206, 217, 230, 272, 282, 283, 283, 319, 320, 361, 377, 378, 425, 443, 449, 463, 496, 498, 536, 574, 607, 617, 657, 714, 766, 803, 876], "q = (1/2, 0, 1/2)": [75, 75, 106, 106, 141, 141, 189, 189, 207, 207, 246, 246, 250, 250, 312, 312, 330, 330, 372, 372, 418, 418, 430, 430, 469, 469, 527, 527, 598, 598, 662, 662, 754, 754, 798, 798], "q = (0, 1/2, 1/2)": [83, 83, 134, 134, 144, 144, 177, 177, 213, 213, 242, 242, 245, 245, 324, 324, 335, 335, 360, 360, 398, 398, 468, 468, 477, 477, 510, 510, 590, 590, 645, 645, 743, 743, 815, 815], "q = (0, 0, 1/2)": [85, 85, 130, 130, 138, 138, 151, 151, 211, 211, 226, 226, 261, 261, 316, 316, 340, 340, 368, 368, 388, 388, 427, 427, 492, 492, 537, 537, 594, 594, 682, 682, 760, 760, 791, 791], "q = (1/2, 1/2, 1/2)": [96, 96, 112, 112, 128, 128, 174, 174, 212, 212, 254, 254, 262, 262, 311, 311, 338, 338, 362, 362, 401, 401, 443, 443, 477, 477, 518, 518, 600, 600, 678, 678, 739, 739, 791, 791]}, "dispersion_cm-1": {"(ζ, 0, 0)": {"ζ = 0": [0, 0, 0, 97, 122, 142, 151, 168, 181, 213, 229, 242, 279, 299, 301, 302, 327, 348, 376, 376, 381, 424, 426, 451, 480, 491, 522, 525, 527, 589, 658, 695, 717, 756, 827, 859], "ζ = 1/8*": [-17, 33, 61, 106, 121, 141, 156, 168, 183, 212, 230, 240, 276, 293, 300, 304, 325, 349, 371, 375, 380, 425, 428, 451, 482, 491, 515, 522, 538, 588, 659, 691, 710, 761, 822, 863], "ζ = 1/4*": [20, 63, 114, 118, 125, 138, 166, 170, 187, 209, 227, 237, 272, 282, 299, 299, 321, 347, 361, 374, 379, 425, 434, 452, 477, 493, 513, 520, 551, 589, 651, 680, 705, 766, 812, 870], "ζ = 1/2": [71, 91, 106, 124, 144, 180, 180, 183, 190, 206, 217, 230, 272, 282, 283, 283, 319, 320, 361, 377, 378, 425, 443, 449, 463, 496, 498, 536, 574, 607, 617, 657, 714, 766, 803, 876]}, "(0, ζ, 0)": {"ζ = 0": [0, 0, 0, 93, 97, 122, 142, 181, 204, 207, 213, 242, 279, 299, 302, 305, 310, 348, 366, 376, 388, 424, 426, 473, 480, 491, 509, 522, 565, 658, 670, 687, 695, 717, 824, 827], "ζ = 1/4*": [-29, 51, 91, 94, 105, 131, 136, 179, 197, 205, 220, 240, 287, 291, 293, 300, 324, 361, 364, 384, 385, 425, 429, 467, 472, 484, 519, 527, 557, 658, 663, 682, 703, 710, 819, 832], "ζ = 1/2": [-40, 74, 101, 117, 125, 138, 148, 164, 180, 214, 225, 231, 282, 292, 293, 298, 334, 357, 376, 377, 410, 417, 440, 456, 461, 474, 529, 532, 548, 645, 669, 680, 700, 709, 816, 835]}, "(0, 0, ζ)": {"ζ = 0": [0, 0, 0, 97, 100, 122, 142, 168, 181, 213, 214, 242, 291, 299, 301, 302, 343, 348, 376, 381, 387, 424, 426, 451, 490, 491, 522, 525, 589, 649, 658, 695, 717, 756, 777, 827], "ζ = 1/4*": [58, 64, 95, 111, 126, 134, 136, 165, 199, 204, 232, 235, 260, 265, 314, 322, 347, 354, 362, 374, 383, 404, 418, 453, 487, 495, 531, 531, 580, 630, 668, 692, 735, 765, 773, 817], "ζ = 1/2": [85, 85, 130, 130, 138, 138, 151, 151, 211, 211, 226, 226, 261, 261, 316, 316, 340, 340, 368, 368, 388, 388, 427, 427, 492, 492, 537, 537, 594, 594, 682, 682, 760, 760, 791, 791]}}, "density_of_states": {"bin_width_cm-1": 50, "percent_of_modes": [1, 5, 11, 8, 9, 8, 8, 10, 6, 8, 6, 3, 3, 5, 4, 3, 4, 0], "percent_imaginary": 0.1}, "mean_frequency_cm-1": null, "zero_point_energy_meV_per_atom": null, "vibrational_entropy_J_per_K_mol_atoms": null, "isochoric_heat_capacity_J_per_K_mol_atoms": null}, "measured": ["Measured on InVO4 (Cmcm): highest zone-centre phonon 918 cm⁻¹ (Raman)."], "ground_state": {"method": "r²SCAN", "program": "our DFT code", "energy_above_hull_meV_per_atom": 57, "magnetic_order": "none"}, "notes_on_the_results": {"notes": ["There are imaginary modes at 1 of the 8 wavevectors that were calculated. The lowest calculated mode is 40i cm⁻¹ at q = (0, 1/2, 0). It has 53% of its kinetic energy on In, 32% on V and 15% on O. V moves furthest. So the crystal would distort at 0 K, unless zero-point motion prevents it. Heat can make such a structure stable, which harmonic phonons can't show.", "The sums over the modes don't count as values, since they need every mode to be real. With every imaginary mode, which is 0.1% of all, taken as a real one of the same size, the sums over the zone give a mean frequency of 382 cm⁻¹, a zero-point energy of 71.0 meV per atom, and at 298 K an entropy of 18.3 and a heat capacity of 18.5 J/(K·mol of atoms).", "The remaining notes are on the crystal's structure and ground state.", "The crystal lies 57 meV per atom above another structure of this formula, a measured one (COD 2106117) in space group Cmcm."]}, "run_times": {"this_property": ["Our DFT code, r²SCAN single point (12 atoms, 256 k-points): 21 s on 4 vCPUs (AMD EPYC).", "Our DFT code, r²SCAN single point, 84 runs: from 9 s (12 atoms, 256 k-points) to 56 s (24 atoms, 128 k-points) on 16 vCPUs, summing to 30 min.", "Our DFT code, r²SCAN DFPT permittivity and Born charges with their ground state (12 atoms, 108 k-points, further k-points of its own for the field's response): 19 s on 16 vCPUs (AMD EPYC).", "phonopy, phonon spectrum and thermal properties from given force constants (12 atoms): 5 s on 4 vCPUs (AMD EPYC).", "phonopy, phonon density of states from given force constants (12 atoms): 3 s on 4 vCPUs (AMD EPYC).", "phonopy, phonon dispersion from given force constants (12 atoms): 2 s on 4 vCPUs (AMD EPYC).", "Together these used 8.0 vCPU-hours."]}}